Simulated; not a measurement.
{"formula": "AgCN4H4", "space_group": "P-1", "property": "Seebeck coefficient against doping and temperature", "of": {"carriers": "electrons"}, "method": {"name": "Boltzmann equation at a constant relaxation time, on HSE06's bands with spin–orbit coupling, as our own script fitted them to its levels and r²SCAN's", "program": "The DFT code and BoltzTraP2 26.3.1", "known_error": "In our only tests with gaps over 1 eV in r²SCAN, on three oxides and TiCoSb, whose gaps reach 2.2 eV, it fell short of all 14 measured coefficients, typically by a third."}, "notes": ["BoltzTraP2 interpolated the bands from 386 k-points that symmetry leaves distinct, and misses further points near the edges by about 1 meV.", "Each mass is that of one parabolic band with as many electrons and the same conductivity or Seebeck coefficient.", "The values without an axis are for grains of all orientations side by side. In so low a symmetry the axes are the conductivity's principal ones, which are found anew at each doping and temperature.", "While one sign of carrier conducts, the coefficient depends on how the relaxation time changes with energy, and not on its length. The second set of values has scattering in proportion to the density of states, which in doped crystals missed measurements by more, nearly always falling short, and sometimes had the wrong sign.", "Doping only moves the Fermi level in the static crystal's bands, which is crude at 10²¹ per cm³. Phonon drag and polarons are left out, and whether the crystal can be so doped or so heated isn't calculated.", "The remaining notes are on the crystal's structure and ground state.", "r²SCAN makes azides too stable beside N₂. So an azide can seem stable though the real one would release energy by giving off N₂.", "The gap in r²SCAN+rVV10 is typically 20 to 30% too narrow, by our tests."], "caution": "Some of these results are doubtful; see the notes after them.", "values": {"net_doping_per_cm3": [1e+18, 1e+19, 1e+20, 1e+21], "seebeck_coefficient_microvolt_per_K": {"300 K": [-590, -393, -208, -92], "600 K": [-707, -510, -315, -143], "900 K": [-756, -557, -360, -169]}, "seebeck_coefficient_with_scattering_by_density_of_states_microvolt_per_K": {"300 K": [-517, -320, -136, -11], "600 K": [-620, -422, -228, -67], "900 K": [-684, -486, -290, -112]}, "seebeck_coefficient_by_axis_microvolt_per_K": {"best conducting": {"300 K": [-587, -390, -205, -88], "600 K": [-703, -505, -310, -138], "900 K": [-751, -553, -355, -164]}, "second": {"300 K": [-592, -395, -210, -86], "600 K": [-702, -504, -310, -137], "900 K": [-750, -552, -355, -165]}, "third": {"300 K": [-604, -407, -230, -149], "600 K": [-764, -566, -372, -189], "900 K": [-798, -600, -402, -201]}}, "conductivity_over_relaxation_time_1e18_per_ohm_m_s": {"300 K": [0.019, 0.19, 1.8, 13], "600 K": [0.014, 0.14, 1.3, 11], "900 K": [0.011, 0.1, 1.0, 9.0]}, "conductivity_over_relaxation_time_by_axis_1e18_per_ohm_m_s": {"best conducting": {"300 K": [0.036, 0.36, 3.4, 24], "600 K": [0.026, 0.26, 2.5, 20], "900 K": [0.019, 0.19, 1.9, 16]}, "second": {"300 K": [0.017, 0.17, 1.6, 12], "600 K": [0.012, 0.12, 1.2, 9.7], "900 K": [0.0092, 0.092, 0.9, 7.8]}, "third": {"300 K": [0.0033, 0.032, 0.31, 3.1], "600 K": [0.0033, 0.033, 0.33, 3.4], "900 K": [0.0032, 0.032, 0.32, 3.1]}}, "fermi_level_above_the_conduction_band_bottom_eV": {"300 K": [-0.11, -0.05, 0.02, 0.13], "600 K": [-0.29, -0.17, -0.05, 0.1], "900 K": [-0.51, -0.33, -0.15, 0.05]}, "conductivity_mass_in_electron_masses": {"300 K": [1.5, 1.5, 1.6, 2.1], "600 K": [2.0, 2.0, 2.1, 2.6], "900 K": [2.7, 2.7, 2.7, 3.1]}, "seebeck_mass_in_electron_masses": {"300 K": [2.1, 2.1, 2.2, 3.3], "600 K": [2.6, 2.6, 2.7, 2.9], "900 K": [2.5, 2.5, 2.5, 2.4]}, "highest_power_factor_over_relaxation_time_1e10_W_per_m_K2_s": {"300 K": 11, "600 K": 23, "900 K": 26}, "doping_at_that_power_factor_per_cm3": {"300 K": 1e+21, "600 K": 8e+20, "900 K": 8e+20}, "seebeck_coefficient_at_that_power_factor_microvolt_per_K": {"300 K": -92, "600 K": -162, "900 K": -184}, "with_a_coefficient_of_at_least_100_microvolt_per_K": {"highest_power_factor_over_relaxation_time_1e10_W_per_m_K2_s": {"300 K": 11}, "doping_at_that_power_factor_per_cm3": {"300 K": 8e+20}, "seebeck_coefficient_at_that_power_factor_microvolt_per_K": {"300 K": -100}}, "gap_of_these_bands_eV": 4.08}, "structure": {"cell": {"a": 5.626, "b": 5.937, "c": 6.31, "alpha": 67.57, "beta": 73.72, "gamma": 86.89}, "sites": [["Ag", "2i", 0.0712, 0.0669, 0.2413], ["C", "2i", 0.3853, 0.5728, -0.0003], ["N", "2i", 0.1774, 0.4392, 0.2069], ["N", "2i", 0.2057, 0.1759, 0.7732], ["N", "2i", 0.3639, 0.788, 0.4105], ["N", "2i", 0.4222, 0.1913, 0.679], ["H", "2i", 0.0248, 0.5406, 0.2036], ["H", "2i", 0.2163, 0.4263, 0.3593], ["H", "2i", 0.3322, 0.6063, 0.8366], ["H", "2i", 0.4268, 0.7516, -0.0008]], "relaxed_in": "r²SCAN+rVV10", "starting_structure": "a measured one from the Crystallography Open Database"}, "ground_state": {"method": "r²SCAN+rVV10", "program": "dft", "energy_above_hull_meV_per_atom": 302, "magnetic_order": "none"}, "notes_on_the_results": {"notes": ["The bands are r²SCAN's, corrected by a fit to HSE06's own levels at 46 k-points. Near the edges the fit misses a point that is left out of it by about 2 meV, on average.", "The bands have a gap of 4.08 eV, against a gap of 3.08 eV in r²SCAN with spin–orbit coupling.", "Within 0.3 eV of their bottom, the conduction bands have minima at the zone-boundary point k = (0, 0.5, 0) (one valley). Here k is in the reciprocal axes of the conventional cell. Valleys with a barrier of under 15 meV between them count as one.", "The highest power factor is sought among the dopings of 10¹⁷ to 10²¹ per cm³ that give the coefficient the carriers' own sign, and leave the Fermi level within 0.5 eV of the gap. At 300 K it is still rising at one of those limits. At 300 K its coefficient is under 100 μV/K in size, so the carriers' own conduction of heat would leave a poor thermoelectric.", "The remaining notes are on the crystal's structure and ground state.", "Its volume ends 10% smaller than in the measured structure from which it began."]}, "run_times": {"this_property": ["r²SCAN single point (20 atoms, 48 k-points): 11 s on 4 vCPUs (AMD EPYC).", "r²SCAN single point (20 atoms, 240 k-points): 11 s on 16 vCPUs (AMD EPYC).", "r²SCAN single point with band energies, 2 runs (20 atoms, 48 k-points): 6 s (bands at 29 k-points) and 16 s (bands at 150 k-points) on 16 vCPUs.", "r²SCAN+SOC single point with band energies, 6 runs (20 atoms, 48 k-points): from 10 s (bands at 8 k-points) to 27 s (bands at 122 k-points) on 16 vCPUs (AMD EPYC), summing to 2.0 min.", "Gaussian-process model of a hybrid's correction to the bands, 3 runs: 1 to 2 s each on 4 vCPUs (Intel Xeon), summing to 4 s.", "HSE06+SOC single point with band energies, 2 runs (20 atoms, 3×3×3 k-mesh, light settings): 75 s (bands at 18 k-points) and 93 s (bands at 14 k-points) on 16 vCPUs (AMD EPYC).", "BoltzTraP2, band interpolation and Boltzmann transport (20 atoms, 7 bands, 386 irreducible k-points): 5 s on 4 vCPUs (Intel Xeon).", "BoltzTraP2, band interpolation and search for valleys (20 atoms, 7 bands, 386 irreducible k-points): 2 s on 4 vCPUs (Intel Xeon).", "Together these used 87 vCPU-minutes."]}}